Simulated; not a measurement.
{"formula": "InSb", "space_group": "F-43m", "property": "a calculation that gave no result", "of": {"calculation": "band gap's change with temperature"}, "method": {"name": "the non-adiabatic theory of Allen, Heine and Cardona, with r²SCAN's electrons and harmonic phonons from displaced atoms in a supercell", "program": "dft"}, "notes": ["The remaining notes are on the crystal's structure and ground state.", "With spin–orbit coupling a gap in r²SCAN+rVV10 is usually too narrow, so it needn't be nearer the real one than the gap without."], "caution": "The crystal's structure or ground state is in some doubt; see the notes after the results.", "structure": {"cell": {"a": 6.522}, "sites": [["In", "4a", 0, 0, 0], ["Sb", "4c", 0.25, 0.25, 0.25]], "relaxed_in": "r²SCAN+rVV10", "starting_structure": "a measured one from the Crystallography Open Database"}, "ground_state": {"method": "r²SCAN+rVV10", "program": "dft", "energy_above_hull_meV_per_atom": 0, "magnetic_order": "none"}, "notes_on_the_results": {"notes": ["The long polar waves need the crystal's Born charges, which couldn't be had. In r²SCAN the least direct gap is under 0.3 eV, which is too small for us to rely on the response to a field.", "The remaining notes are on the crystal's structure and ground state.", "In r²SCAN+rVV10, a gap as narrow as this crystal's is often half the real one, or less."]}, "run_times": {"this_calculation": ["r²SCAN single point (2 atoms, 8×8×8 k-mesh): 2 s on 4 vCPUs (Intel Xeon).", "r²SCAN DFPT permittivity and Born charges with their ground state (2 atoms, 8×8×8 k-mesh, 10×10×10 k-mesh for the field's response in a reduced basis): 43 s on 4 vCPUs (Intel Xeon).", "The learned potential PET-OMAD, relaxation, and quasi-harmonic phonons in supercells (2-atom unit cell): 21 s on 4 vCPUs (AMD EPYC).", "r²SCAN+rVV10 single point, 7 runs (2 atoms, 8×8×8 k-mesh): 2 to 3 s each on 4 vCPUs (Intel Xeon), summing to 15 s.", "r²SCAN+rVV10 single point with band energies, 7 runs (2 atoms): from 4 s (7×7×7 k-mesh, bands at 72 k-points) to 5 s (8×8×8 k-mesh, bands at 108 k-points) on 4 vCPUs (Intel Xeon), summing to 32 s.", "The learned potential PET-MAD, relaxation, and quasi-harmonic phonons in supercells (2-atom unit cell): 30 s on 4 vCPUs (AMD EPYC).", "Together these used 9.5 vCPU-minutes."]}}